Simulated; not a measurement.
{"formula": "V3Rh5", "space_group": "Amm2", "property": "a calculation that gave no result", "of": {"calculation": "magnetocrystalline anisotropy", "settings": {"functional": "r2SCAN", "self-consistent": false}}, "method": {"name": "magnetocrystalline anisotropy, for the crystal as relaxed in r²SCAN", "program": "dft"}, "notes": ["The remaining notes are on the crystal's structure and ground state.", "r²SCAN can give a metal moments that are too large, or that the real one lacks, and can choose the wrong order."], "structure": {"cell": {"a": 4.29, "b": 5.413, "c": 9.286}, "sites": [["V", "2a", 0, 0, 0], ["V", "2a", 0, 0, 0.4951], ["V", "2b", 0.5, 0, 0.6715], ["Rh", "2b", 0.5, 0, 0.1661], ["Rh", "4d", 0, 0.2499, 0.2421], ["Rh", "4e", 0.5, 0.2481, 0.9199]], "relaxed_in": "r²SCAN", "starting_structure": "a calculated one from the Materials Project"}, "ground_state": {"method": "r²SCAN", "program": "dft", "energy_above_hull_meV_per_atom": 18, "magnetic_order": "antiferromagnetic"}, "notes_on_the_results": {"notes": ["The anisotropy is not settled, since the spins' response to spin–orbit coupling comes out unstable. An unstable response may be the method's fault, or the calculated collinear order may be no minimum."]}, "run_times": {"this_calculation": ["r²SCAN single point with force-theorem magnetic anisotropy, stopped by an error, 3 runs (16 atoms, 196 k-points, spin-polarised): 2.6 to 4.5 min each on 16 vCPUs (AMD EPYC), summing to 10 min."]}}